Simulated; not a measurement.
{"property": "capture of carriers at a defect's level", "host": "α-Al₂O₃", "formula": "Al2O3", "space_group": "R-3c", "defect": "a vacancy of O next to an interstitial H", "symbol": "v_O–H_i", "level": "(-2/-3)", "series": ["Capture at the levels of v_O–H_i in α-Al₂O₃", "Capture at the (-2/-3) level of v_O in α-Al₂O₃, alone and with a neighbouring defect", "Capture at the (-2/-3) level of H_i in α-Al₂O₃, alone and with a neighbouring defect"], "method": "Every value is calculated by DFT, and not measured, in our plane-wave PAW DFT code. Each is under its method's name: the screened hybrid HSE06; DD-r²SCAN, which is r²SCAN with a share of 1/ε∞ = 0.322 of unscreened exact exchange; the middle-range hybrid HISS; or plain r²SCAN, whose gap is too narrow. The cell has 190 sites, on r²SCAN's lattice, with one mean-value k-point and smooth cutoffs centred on 510 eV (HSE06 and HISS) and 540 eV (DD-r²SCAN and r²SCAN). Each charge's start came from a search of many sites, shapes and spins in r²SCAN and HSE06, on an earlier build. HSE06 relaxed those starts. To find two states that a downhill path joins, one charge's structure is then given the other charge and relaxed. Each method relaxed both states at those spins, and followed each along the line through the minima, with closed shells kept unpolarised. Lower electronic states were searched for at both minima's structures, and not at the other points. The points take a looser SCF tolerance than the default, which moved a test's energy by under 0.2 meV. Where the carrier leaves its orbital on the defect, the difference of the two curves is extended as a straight line. Levels have Kumagai and Oba's correction (Phys. Rev. B 89, 195205), and count from that method's own band edges. The ions beyond the cell are added, as a second vibration that a point charge displaces, to the relaxation energies, Huang–Rhys factors, light, barriers and cross-sections. Cross-sections follow Alkauskas, Yan and Van de Walle (Phys. Rev. B 90, 075202), on each method's anharmonic curves. All take HSE06's electron–phonon coupling with the bands within 26 meV of the edge, uncorrected for the cell's charge, and a point charge's Sommerfeld factor at HSE06's harmonic mean mass. That analysis is by our own code. There is no spin–orbit coupling, dispersion term, vibrational entropy or narrowing of the gap by vibrations.", "lab_check": {"result": "This kind missed most of the marks that were set before it was compared with measurements. Only its levels passed. The figures are HSE06's, mostly for Si, Ge and GaN, and no gate oxide or silicon nitride was checked.", "levels": "Passed in HSE06 and DD-r²SCAN, and missed in the other two. 55 of 57 were found, and missed by 0.13 eV on average (10% of the gap), and by up to 0.67. DD-r²SCAN's missed by 0.13, HISS's by 0.18 and r²SCAN's by 0.28. Differences within a host missed by 0.14 eV, which is 90% of their mean size, though those over 0.2 eV had the right sign in 93% of pairs. The only three in oxides (Ga₂O₃ and ZnO) were all about 0.4 eV too shallow (34 to 71% of their depth). HSE06's gaps of GaN and AlN are 8% too narrow, and the other hybrids' 5 to 16% too wide. Oxides' gaps may be further off.", "relaxation_energies": "Missed. 20 were too large by 0.17 eV on average (53% of the measured mean), as an offset and not a factor, and the other hybrids' were larger still. In GaN about 0.07 eV of that comes from how the measured ones are defined. Changes within a host were good to 28%, and those over 0.1 eV had the right sign in 96% of pairs. Ten phonon energies were 37% too low, largely as they leave out the ions beyond the cell.", "light": "Missed. All 16 energies were too low, by 0.45 eV on average (17%; DD-r²SCAN's missed by 12% and HISS's by 11%) and by up to 1.3 in ZnO, though changes over 0.2 eV within a host all had the right sign. Ten widths in GaN were within 11% on average, but their order was unreliable.", "cross_sections": "Missed badly. 30 of 44 got a value. The 16 that release under three times their relaxation energy were off by a median factor of 10, and by up to 10⁵. The other 14 were off by a median factor of about 6,000, and by up to 10¹⁰ or more, nearly all too low, as were all 7 at attractive centres.", "barriers": "Missed. The cross-sections' own had a value for only 11, which missed by 0.02 eV on average, or as much as their size. Of the 16 classical barriers on the curves, 8 were under 0.1 eV, and the rest were 0.12 to 2.3 eV. So a high barrier or a small cross-section here doesn't show that the real capture is slow."}, "known_error": "A random sample, of 69 levels of 25 defects, was repeated in HSE06 in a cell about twice as large, at one k-point. In gaps over 2 eV the levels moved by 0.3% of the gap on average, the relaxation energies by 1.5% of their mean and the barriers by 5% of theirs. In narrower gaps those were 1.3%, 7% and 27%, the last mostly in a few cases. Cross-sections typically moved under twofold, but at worst by over 10⁵ (in Ge). By the later, fuller set of those repeats, about one in nine distances between the minima, and one in seven Huang–Rhys factors, moved by 10% or more. Searching 26 crossings in all coordinates changed their barriers by about 20% of their mean, and lowered 5 by over 0.1 eV. In a small cell, VASP's HSE06 repeated 172 sums of the two relaxation energies to 0.3% of their mean in the wider gaps, and to 0.5% in the narrower. In one more it ended in another electronic state, and was 55% higher. A barrier that rests on an extended curve is rough. Searching 61 defects again, with three times the random moves, found a lower state at 7 of their 183 stable charges (4%).", "definitions": "Q is the mass-weighted distance along the straight line from the higher charge's minimum (x = 0) to the lower's (x = 1). A charge's relaxation energy is its energy at the other's structure above its own minimum. Its phonon energy is from the cell's curvature along Q about that minimum, and its Huang–Rhys factor counts the phonons in its relaxation. A barrier on the curves is the least classical energy at which the two states meet, with the carrier at its band's edge. Tunnelling or a crossing off the line can make a real activation energy far lower, and a repulsive centre's field adds to it. Marcus's is (released − λ)²/4λ, for the mean relaxation energy λ, where the two are within twofold. A capture is inverted if it releases more than the final charge's relaxation energy. Light's energies are vertical ones, between the level and that band's edge. They're given where they lie in the gap and both charges keep the carrier on the defect, and don't show that it glows. A width is at half height, for a Gaussian. It takes one vibration along the line for all those in the cell, and so is narrower than they would give wherever soft and stiff ones both take part. A cross-section is for direct capture by many phonons alone, into one final structure, and is the coefficient over √(3kT/m), with the density-of-states mass. It leaves out capture through excited or hydrogen-like states, other vibrations, Auger capture and light, so a real one can be far larger. The carrier is taken to be in its band, though many oxides trap holes by themselves. A host's atom between the sites, with an empty site beside it, has sometimes just swung aside by about 1 Å, with its bonds whole. A small v is a vacancy.", "notes_with_values_in_HSE06_unless_they_name_another_method": ["Some of these results are doubtful; see the notes after them."], "band_gap_eV": {"HSE06": 8.11, "DD-r²SCAN": 10.15, "HISS": 9.45, "r²SCAN": 7.15}, "level_above_valence_band_eV": {"HSE06": 7.78, "DD-r²SCAN": 9.02, "HISS": 8.54, "r²SCAN": 7.11}, "distance_between_the_minima_u½Å": {"HSE06": 3.95, "DD-r²SCAN": 4.09, "HISS": 4.1, "r²SCAN": 3.98}, "longest_move_of_an_atom_Å": {"HSE06": 0.61, "DD-r²SCAN": 0.64, "HISS": 0.64, "r²SCAN": 0.62}, "part_of_each_relaxation_energy_from_ions_beyond_the_cell_eV": 0.39, "states": [{"charge": -2, "net_spin_μB": 1, "structure_in_HSE06": "One H lies between the sites, with 2 Al at 1.62 to 1.71 Å. A 4-fold site of O is empty, 1.24 Å from the H. Of the host's other atoms, these have drawn together: Al–Al from 3.22 to 2.58 Å and Al–Al from 3.50 to 2.63 Å. Of the host's other atoms, these have drawn apart: O–Al from 1.97 to 2.94 Å.", "relaxation_energy_eV": {"HSE06": 1.8, "DD-r²SCAN": 1.87, "HISS": 1.89, "r²SCAN": 1.8}, "phonon_energy_meV": {"HSE06": 39, "DD-r²SCAN": 40, "HISS": 40, "r²SCAN": 39}, "Huang_Rhys_factor": {"HSE06": 39.0, "DD-r²SCAN": 41.0, "HISS": 41.0, "r²SCAN": 39.0}}, {"charge": -3, "net_spin_μB": 0, "structure_in_HSE06": "One H lies between the sites, with 2 Al at 1.59 to 1.67 Å. A 4-fold site of O is empty, 1.11 Å from the H. Of the host's other atoms, these have drawn together: Al–Al from 3.22 to 2.60 Å, Al–Al from 3.50 to 2.56 Å and Al–Al from 3.85 to 2.55 Å. Of the host's other atoms, these have drawn apart: O–Al from 1.97 to 3.02 Å, O–Al from 1.97 to 2.59 Å, O–Al from 1.97 to 2.59 Å, O–Al from 1.97 to 2.68 Å and Al–O from 1.97 to 2.57 Å.", "relaxation_energy_eV": {"HSE06": 1.4, "DD-r²SCAN": 1.54, "HISS": 1.55, "r²SCAN": 1.37}, "phonon_energy_meV": {"HSE06": 38, "DD-r²SCAN": 39, "HISS": 40, "r²SCAN": 38}, "Huang_Rhys_factor": {"HSE06": 30.0, "DD-r²SCAN": 33.0, "HISS": 33.0, "r²SCAN": 29.0}}], "electron_capture": {"reaction": "v_O–H_i(-2) + e⁻ → v_O–H_i(-3)", "centre": "repulsive", "energy_released_eV": {"HSE06": 0.34, "DD-r²SCAN": 1.13, "HISS": 0.9, "r²SCAN": 0.05}, "barrier_on_the_curves_eV": {"DD-r²SCAN": 0.06}, "Marcus's_barrier_eV": {"HSE06": 0.25, "DD-r²SCAN": 0.05, "HISS": 0.1, "r²SCAN": 0.37}, "absorbed_light_that_frees_the_carrier_eV": {"HSE06": 2.13, "DD-r²SCAN": 3.0, "HISS": 2.79, "r²SCAN": 1.84}, "direct_multiphonon_cross_section_at_300_K_cm²": {"HSE06": 4.4e-24, "DD-r²SCAN": 2.3e-19, "HISS": 1.4e-20, "r²SCAN": "under 1e-24"}, "its_range_among_the_hybrids_in_decades": 4.7, "in_HSE06": {"coupling_eV_per_u½Å": 0.013, "coupling_taken_at": "v_O–H_i(-3)", "Sommerfeld_factor_at_300_K": 0.00023, "coefficient_at_300_K_cm³_per_s": 8.2e-17, "cross_section_cm²": {"150 K": "under 1e-24", "450 K": 3.8e-22}, "its_activation_energy_near_300_K_eV": 0.32}}, "hole_capture": {"reaction": "v_O–H_i(-3) + h⁺ → v_O–H_i(-2)", "centre": "attractive", "energy_released_eV": {"HSE06": 7.78, "DD-r²SCAN": 9.02, "HISS": 8.54, "r²SCAN": 7.11}, "barrier_on_the_curves_eV": {"HSE06": "over 2.5", "DD-r²SCAN": "over 2.5", "HISS": "over 2.5", "r²SCAN": "over 2.5"}, "Marcus's_barrier_eV": {"HSE06": "over 2.5", "DD-r²SCAN": "over 2.5", "HISS": "over 2.5", "r²SCAN": "over 2.5"}, "emitted_light_eV": {"HSE06": 5.98, "DD-r²SCAN": 7.15, "HISS": 6.65, "r²SCAN": 5.31}, "its_width_at_0_K_eV": {"HSE06": 0.61, "DD-r²SCAN": 0.62, "HISS": 0.62, "r²SCAN": 0.61}, "doubts_on_the_cross_section": "In HSE06 the capture releases over three times its relaxation energy, where one vibration gives far too little, and other routes usually take over. An attractive centre often captures much faster through its hydrogen-like states.", "direct_multiphonon_cross_section_at_300_K_cm²": {"HSE06": "under 1e-24", "DD-r²SCAN": "under 1e-24", "HISS": "under 1e-24", "r²SCAN": "under 1e-24"}, "in_HSE06": {"coupling_eV_per_u½Å": 0.0056, "coupling_taken_at": "v_O–H_i(-2)", "Sommerfeld_factor_at_300_K": 46.0}}, "agreement_between_methods": {"the_level_lies": {"in the gap's upper half": "HSE06, DD-r²SCAN, HISS and r²SCAN"}, "the_lower_barrier_on_the_curves_is": {"the electron's": "HSE06, DD-r²SCAN, HISS and r²SCAN"}, "the_electron's_capture_is": {"not inverted": "HSE06, DD-r²SCAN, HISS and r²SCAN"}, "the_hole's_capture_is": {"inverted": "HSE06, DD-r²SCAN, HISS and r²SCAN"}, "range_of_λ_among_the_hybrids_as_percent_of_its_mean": 7}, "atoms_in_HSE06": {"orbital_that_takes_the_carrier": "By Löwdin's projections at x = 0.5 and one k-point, which can make like atoms differ, it has 33% on Al1 (mostly p), 17% on Al4 (mostly p), 8% on Al2 (mostly p), 6% on Al5 (mostly p) and 6% on O9 (mostly p), and 1% on the half of the atoms that is furthest from the defect.", "bonds_and_near_distances_that_change_most_Å_from_-2_to_-3": ["O11–Al5 1.995 → 2.586", "Al5–O12 1.990 → 2.569", "O10–Al5 1.954 → 2.171", "Al2–Al3 2.804 → 2.918", "O6–Al4 2.059 → 2.156", "Al6–O12 1.959 → 1.867", "O5–Al4 2.054 → 2.142", "Al2–Al4 3.630 → 3.704", "Al3–Al1 2.626 → 2.564"], "shortest_distances_between_a_vacancy's_neighbours_Å": ["Al–Al 2.51 → 2.51 (2.79 in the perfect crystal)", "Al–Al 2.58 → 2.60 (3.22 in the perfect crystal)", "Al–Al 2.63 → 2.56 (3.50 in the perfect crystal)", "Al–Al 2.65 → 2.58 (2.65 in the perfect crystal)", "Al–Al 2.80 → 2.92 (2.79 in the perfect crystal)", "Al–Al 3.63 → 3.70 (3.50 in the perfect crystal)"], "columns": "atom | place at x = 0, in Å from the defect's middle | move to x = 1, in Å | moments at x = 0 and 1, in μB", "nearest_atoms": ["H1 | -0.39 -0.37 -0.31 | 0.07 0.03 0.16 | 0.04 0.00", "Al1 | -0.23 1.28 0.11 | 0.01 0.01 0.11 | 0.26 0.00", "Al2 | -0.59 -1.06 1.15 | -0.07 -0.01 0.08 | 0.11 0.00", "Al3 | 1.76 0.40 1.58 | 0.06 0.03 -0.07 | 0.04 0.00", "Al4 | 1.84 0.48 -1.06 | -0.06 0.03 0.00 | 0.16 0.00", "O1 | -1.35 0.47 -2.01 | 0.04 -0.02 0.04 | 0.02 0.00", "O2 | -2.36 -0.97 0.40 | -0.02 -0.01 -0.01 | 0.01 0.00", "O3 | 1.16 -1.13 -1.89 | -0.01 -0.01 0.01 | 0.03 0.00", "O4 | 0.21 -2.56 0.33 | -0.02 0.00 0.01 | 0.00 0.00", "O5 | 2.56 -0.88 0.30 | 0.04 -0.03 0.02 | 0.01 0.00", "O6 | 2.72 1.72 0.33 | 0.07 0.04 0.05 | 0.01 0.00", "O7 | 1.03 1.77 -2.04 | 0.01 0.01 -0.04 | 0.07 0.00", "O8 | 1.18 1.91 2.57 | 0.17 0.05 0.02 | 0.02 0.00", "O9 | -1.35 0.22 2.59 | -0.19 -0.14 0.09 | 0.06 0.00", "Al5 | -0.52 1.72 3.32 | 0.11 -0.21 -0.56 | 0.02 0.00", "O10 | 0.20 0.48 4.65 | 0.01 0.01 -0.07 | 0.00 0.00", "O11 | 0.20 3.02 4.66 | 0.04 0.06 0.05 | 0.00 0.00", "O12 | -1.99 1.75 4.66 | -0.06 -0.01 0.06 | 0.00 0.00", "Al6 | -0.53 1.75 5.97 | -0.01 0.02 -0.15 | 0.00 0.00"]}, "curves_in_HSE06": {"columns": "x | Q in u½Å | the cell's energy in eV above its own minimum, of v_O–H_i(-2) | of v_O–H_i(-3). Brackets mark a point that the curve leaves out, as one charge's electrons are changing their state there or before it, and a dash one that wasn't obtained.", "points": ["-0.72 | -2.86 | 2.643 | (4.315)", "-0.57 | -2.23 | 1.439 | (3.035)", "-0.40 | -1.58 | 0.637 | 2.118", "-0.25 | -0.99 | 0.221 | 1.561", "0.00 | 0.00 | 0.000 | 1.008", "0.17 | 0.66 | 0.067 | 0.779", "0.33 | 1.32 | 0.229 | 0.587", "0.50 | 1.98 | 0.445 | 0.397", "0.67 | 2.63 | 0.702 | 0.213", "0.83 | 3.29 | 1.011 | 0.064", "1.00 | 3.95 | 1.403 | 0.000", "1.26 | 4.97 | 2.283 | 0.223", "1.41 | 5.58 | 3.040 | 0.634", "1.58 | 6.26 | 4.196 | 1.434", "1.75 | 6.92 | 5.724 | 2.637"]}, "host_crystal": {"primitive_cell_Å": ["-4.7596 0.0000 0.0000", "2.3798 -4.1219 0.0000", "-2.3798 1.3740 4.3321"], "supercell_matrix": [[-2, -3, -1], [0, 2, -1], [3, 0, -1]], "nearest_image_Å": 12.7, "means_over_directions_in_r²SCAN": {"optical_permittivity": 3.1, "static_permittivity": 10.1, "mean_longitudinal_optical_phonon_meV": 108}, "masses_of_one_band_and_valley_in_HSE06": {"electron": {"density_of_states": 0.38, "harmonic_mean": 0.38}, "hole": {"density_of_states": 2.1, "harmonic_mean": 0.9}}}, "notes_on_the_results": {"notes_with_values_in_HSE06_unless_they_name_another_method": ["v_O–H_i(-2) is never the lowest charge (a negative U), by at least 0.00 eV: -1 and -3 are equal at 7.78 eV from the valence band's edge.", "In HSE06, DD-r²SCAN, HISS and r²SCAN an atom moves by over 0.6 Å, so one straight vibration describes the change only roughly."]}, "run_times": ["HSE06 relaxation and search for lower electronic states in our DFT code, 3 runs (190 atoms): 21 to 33 s each on one H100.", "HSE06 in our DFT code: both charges' relaxations, the points of both curves, and the searches for lower electronic states (190 atoms): 162 s on one H100.", "HSE06 relaxation of the perfect supercell, and band edges in the primitive cell, in our DFT code (190 atoms): 22 s on one H200.", "HSE06 electron–phonon couplings with the band edges in our DFT code (190 atoms): 114 s on one H100.", "DD-r²SCAN in our DFT code: both charges' relaxations, the points of both curves, and the searches for lower electronic states (190 atoms): 260 s on one H100.", "DD-r²SCAN relaxation of the perfect supercell, and band edges in the primitive cell, in our DFT code (190 atoms): 14 s on one H200.", "HISS in our DFT code: both charges' relaxations, the points of both curves, and the searches for lower electronic states (190 atoms): 212 s on one H100.", "HISS relaxation of the perfect supercell, and band edges in the primitive cell, in our DFT code (190 atoms): 28 s on one H200.", "r²SCAN in our DFT code: both charges' relaxations, the points of both curves, and the searches for lower electronic states (190 atoms): 891 s on 32 vCPUs (AMD EPYC 9755).", "r²SCAN relaxation of the perfect supercell, and band edges in the primitive cell, in our DFT code (190 atoms): 12 s on 32 vCPUs (AMD EPYC)."]}